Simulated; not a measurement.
{"formula": "CuMnF6", "space_group": "R-3", "property": "band gap", "method": {"name": "HSE06, without phonons or spin–orbit coupling", "program": "dft", "known_error": "In our tests on 44 magnetic insulators of 3d metals, HSE06 missed the measured gap, mostly an edge of absorption, by 0.7 eV on average, and was usually too wide."}, "notes": ["Whether the gap is direct is judged in the zone of the magnetic cell, which is 4 times as large as the crystal's primitive cell and folds its bands.", "HSE06 can hold up moments and open a false gap in a compound that is really a metal, as many with one d electron or a mixed valence are.", "Excitations within a partly filled d shell can absorb light far below this gap.", "The remaining notes are on the crystal's structure and ground state.", "r²SCAN+U can choose the wrong magnetic order, or give one to a crystal that really has none."], "caution": "The crystal's structure or ground state is in some doubt; see the notes after the results.", "values": {"band_gap_eV": 3.08, "gap_type": "indirect", "least_direct_gap_eV": 3.3, "sizes_of_the_largest_moments_within_atomic_spheres_μB": {"Mn": 2.54, "Cu": 0.85}}, "structure": {"cell": {"a": 4.905, "c": 13.254}, "sites": [["Cu", "3a", 0, 0, 0], ["Mn", "3b", 0, 0, 0.5], ["F", "18f", 0.0174, 0.3787, 0.2462]], "relaxed_in": "r²SCAN+U (U = 1.7 eV on Mn)", "starting_structure": "a calculated one from the Alexandria database"}, "ground_state": {"method": "r²SCAN+U", "program": "dft", "energy_above_hull_meV_per_atom": 0, "band_gap_eV": 0.51, "magnetic_order": "antiferromagnetic", "kind_of_order_is_decided_in_this_method": false}, "notes_on_the_results": {"notes": ["The remaining notes are on the crystal's structure and ground state.", "The magnetic order is undecided, since the lowest states are too close to rank with confidence.", "In its magnetic order, a distortion strains the crystal by up to 2.5% and shifts atoms by up to 0.06 Å, which is averaged out in the structure that is given."]}, "run_times": {"this_property": ["HSE06 single point with band energies (32 atoms, 18 k-points, bands at 9 k-points, spin-polarised): 2.2 min on 16 vCPUs (AMD EPYC)."]}}